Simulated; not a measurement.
{"formula": "LiSrSbS3", "space_group": "P2_1/c", "property": "phonon spectrum", "method": {"name": "harmonic phonons by finite displacements in r²SCAN", "program": "The DFT code for the forces and phonopy 4.13 for the interpolation, with our own scripts for the force constants and sums", "known_error": "In our tests of r²SCAN on insulators without moments, the highest optical frequency at Γ, without any longitudinal shift, was typically 1.3% from the measured one (91 crystals) and the entropy at 298 K 1.2% (62), with nine in ten within about 6 and 4%, but one soft polar mode was 30% too low."}, "notes": ["The force constants are from frozen waves at 8 distinct wavevectors, on a superlattice that is at least 11 Å across.", "The LO–TO splitting is from Born charges and ε∞ found by perturbation theory with r²SCAN.", "The optical frequencies at Γ are without the shift of the longitudinal modes.", "The sums over the modes are given whether or not the crystal survives to each temperature, and leave out anharmonicity and thermal expansion.", "An instability between the calculated wavevectors could be missed, as could a weak one to a uniform strain.", "The Debye temperature is that of a Debye spectrum with the same mean frequency, and can lie far from the usual one, which rests on the sound waves.", "The dispersion's lines are in the reciprocal axes of the conventional cell, and run from Γ up to the wave that doubles the primitive cell. A point with * is interpolated, which is least sure for the lowest branches, and can make a real mode imaginary. At ζ = 0 the longitudinal modes have their shift for that direction.", "Wavevectors q are in the reciprocal axes of the conventional cell.", "The values leave out spin–orbit coupling.", "The remaining notes are on the crystal's structure and ground state.", "The gap in r²SCAN is typically 20 to 30% too narrow, by our tests."], "values": {"has_imaginary_modes": false, "highest_frequency_cm-1": 354, "optical_frequencies_at_gamma_cm-1": [45, 52, 59, 60, 60, 62, 64, 71, 73, 74, 77, 78, 81, 89, 95, 98, 105, 106, 107, 110, 112, 128, 130, 132, 132, 150, 157, 168, 171, 175, 176, 178, 179, 191, 193, 193, 198, 213, 218, 220, 223, 224, 224, 228, 229, 230, 233, 236, 239, 244, 245, 245, 253, 253, 256, 257, 260, 279, 279, 287, 293, 308, 313, 313, 314, 317, 322, 326, 344], "highest_longitudinal_frequency_at_gamma_cm-1": 354, "frequencies_at_zone_boundary_cm-1": {"q = (0, 1/2, 0)": [27, 27, 34, 34, 49, 49, 59, 59, 66, 66, 72, 72, 74, 74, 79, 79, 93, 93, 100, 100, 107, 107, 113, 113, 122, 122, 135, 135, 153, 153, 170, 170, 176, 176, 181, 181, 191, 191, 196, 196, 221, 221, 224, 224, 226, 226, 228, 228, 232, 232, 237, 237, 245, 245, 252, 252, 257, 257, 261, 261, 284, 284, 303, 303, 307, 307, 318, 318, 323, 323, 344, 344], "q = (0, 0, 1/2)": [35, 35, 49, 49, 51, 51, 53, 53, 59, 59, 63, 63, 79, 79, 87, 87, 90, 90, 106, 106, 108, 108, 112, 112, 130, 130, 136, 136, 161, 161, 163, 163, 179, 179, 183, 183, 189, 189, 195, 195, 216, 216, 218, 218, 226, 226, 228, 228, 234, 234, 241, 241, 244, 244, 251, 251, 254, 254, 261, 261, 279, 279, 297, 297, 308, 308, 316, 316, 324, 324, 337, 337], "q = (0, 1/2, 1/2)": [36, 36, 44, 44, 51, 51, 56, 56, 64, 64, 67, 67, 81, 81, 84, 84, 90, 90, 102, 102, 109, 109, 111, 111, 129, 129, 137, 137, 161, 161, 162, 162, 178, 178, 183, 183, 190, 190, 193, 193, 218, 218, 220, 220, 225, 225, 229, 229, 234, 234, 235, 235, 246, 246, 251, 251, 256, 256, 259, 259, 284, 284, 294, 294, 308, 308, 314, 314, 327, 327, 334, 334], "q = (1/2, 0, 0)": [41, 42, 54, 54, 64, 66, 67, 69, 72, 74, 76, 80, 80, 82, 85, 85, 90, 95, 97, 97, 108, 114, 116, 119, 128, 134, 134, 137, 147, 156, 159, 161, 164, 175, 176, 176, 187, 189, 190, 191, 216, 218, 220, 224, 228, 229, 233, 233, 239, 242, 246, 249, 250, 254, 257, 260, 267, 277, 278, 282, 289, 292, 293, 296, 302, 306, 306, 316, 335, 340, 346, 351], "q = (1/2, 1/2, 0)": [47, 47, 53, 53, 65, 65, 67, 67, 73, 73, 77, 77, 83, 83, 84, 84, 96, 96, 98, 98, 107, 107, 118, 118, 126, 126, 136, 136, 150, 150, 161, 161, 171, 171, 179, 179, 187, 187, 191, 191, 220, 220, 223, 223, 229, 229, 233, 233, 242, 242, 245, 245, 257, 257, 260, 260, 264, 264, 281, 281, 294, 294, 296, 296, 304, 304, 309, 309, 338, 338, 349, 349], "q = (1/2, 0, 1/2)": [53, 53, 58, 58, 61, 61, 65, 65, 71, 71, 78, 78, 85, 85, 90, 90, 93, 93, 95, 95, 111, 111, 123, 123, 127, 127, 138, 138, 152, 152, 155, 155, 174, 174, 176, 176, 189, 189, 191, 191, 219, 219, 223, 223, 228, 228, 231, 231, 244, 244, 247, 247, 251, 251, 258, 258, 271, 271, 278, 278, 288, 288, 294, 294, 303, 303, 314, 314, 337, 337, 347, 347], "q = (1/2, 1/2, 1/2)": [53, 53, 55, 55, 64, 64, 68, 68, 73, 73, 77, 77, 85, 85, 89, 89, 91, 91, 95, 95, 116, 116, 116, 116, 127, 127, 139, 139, 153, 153, 156, 156, 173, 173, 175, 175, 189, 189, 191, 191, 220, 220, 220, 220, 229, 229, 230, 230, 244, 244, 247, 247, 254, 254, 257, 257, 277, 277, 280, 280, 284, 284, 289, 289, 304, 304, 314, 314, 338, 338, 346, 346]}, "dispersion_cm-1": {"(ζ, 0, 0)": {"ζ = 0": [0, 0, 0, 45, 52, 59, 60, 60, 62, 70, 71, 73, 74, 77, 78, 81, 89, 95, 98, 105, 106, 107, 110, 112, 128, 132, 132, 133, 150, 158, 168, 171, 175, 176, 179, 179, 191, 193, 193, 199, 213, 218, 220, 223, 224, 224, 228, 230, 233, 236, 239, 242, 245, 245, 245, 253, 253, 257, 260, 266, 279, 287, 293, 296, 308, 313, 314, 314, 317, 326, 344, 354], "ζ = 1/4*": [26, 28, 46, 53, 58, 61, 65, 69, 72, 74, 76, 78, 78, 81, 84, 86, 91, 94, 95, 98, 107, 108, 114, 115, 126, 126, 129, 134, 152, 153, 160, 164, 169, 175, 177, 178, 189, 189, 192, 194, 213, 219, 222, 223, 224, 229, 231, 232, 238, 243, 245, 245, 249, 251, 252, 252, 260, 265, 272, 276, 279, 288, 293, 300, 302, 309, 310, 318, 329, 330, 344, 353], "ζ = 1/2": [41, 42, 54, 54, 64, 66, 67, 69, 72, 74, 76, 80, 80, 82, 85, 85, 90, 95, 97, 97, 108, 114, 116, 119, 128, 134, 134, 137, 147, 156, 159, 161, 164, 175, 176, 176, 187, 189, 190, 191, 216, 218, 220, 224, 228, 229, 233, 233, 239, 242, 246, 249, 250, 254, 257, 260, 267, 277, 278, 282, 289, 292, 293, 296, 302, 306, 306, 316, 335, 340, 346, 351]}, "(0, ζ, 0)": {"ζ = 0": [0, 0, 0, 45, 52, 59, 60, 60, 62, 64, 71, 73, 75, 77, 78, 81, 90, 95, 98, 105, 106, 107, 110, 113, 128, 130, 132, 132, 150, 157, 168, 173, 176, 176, 178, 179, 193, 193, 193, 198, 213, 218, 220, 224, 224, 228, 229, 230, 231, 233, 236, 244, 245, 245, 253, 253, 256, 257, 258, 279, 279, 282, 293, 299, 313, 313, 314, 317, 322, 324, 344, 344], "ζ = 1/4*": [14, 17, 27, 39, 49, 55, 59, 61, 65, 65, 71, 73, 75, 76, 77, 81, 91, 96, 97, 103, 105, 110, 111, 112, 123, 126, 134, 135, 151, 156, 169, 172, 174, 177, 180, 180, 192, 192, 194, 198, 216, 220, 221, 224, 224, 227, 229, 230, 231, 235, 235, 240, 244, 248, 251, 253, 257, 257, 258, 268, 281, 288, 295, 302, 309, 312, 317, 318, 322, 324, 344, 344], "ζ = 1/2": [27, 27, 34, 34, 49, 49, 59, 59, 66, 66, 72, 72, 74, 74, 79, 79, 93, 93, 100, 100, 107, 107, 113, 113, 122, 122, 135, 135, 153, 153, 170, 170, 176, 176, 181, 181, 191, 191, 196, 196, 221, 221, 224, 224, 226, 226, 228, 228, 232, 232, 237, 237, 245, 245, 252, 252, 257, 257, 261, 261, 284, 284, 303, 303, 307, 307, 318, 318, 323, 323, 344, 344]}, "(0, 0, ζ)": {"ζ = 0": [0, 0, 0, 45, 52, 59, 60, 60, 62, 64, 71, 73, 74, 78, 81, 82, 89, 95, 98, 105, 107, 110, 112, 114, 128, 131, 132, 132, 150, 157, 168, 171, 175, 176, 178, 179, 191, 193, 193, 198, 213, 218, 220, 223, 224, 224, 228, 230, 233, 236, 236, 239, 245, 245, 245, 253, 253, 257, 260, 270, 279, 287, 293, 308, 313, 313, 314, 317, 318, 326, 339, 344], "ζ = 1/4*": [19, 26, 37, 44, 50, 52, 58, 59, 62, 63, 67, 68, 76, 79, 83, 86, 91, 93, 99, 104, 108, 110, 112, 114, 125, 131, 134, 136, 154, 159, 165, 167, 178, 179, 180, 182, 189, 192, 193, 197, 213, 218, 220, 220, 224, 226, 227, 230, 234, 235, 240, 240, 244, 245, 247, 252, 252, 257, 260, 263, 283, 286, 289, 305, 309, 311, 314, 318, 321, 326, 338, 339], "ζ = 1/2": [35, 35, 49, 49, 51, 51, 53, 53, 59, 59, 63, 63, 79, 79, 87, 87, 90, 90, 106, 106, 108, 108, 112, 112, 130, 130, 136, 136, 161, 161, 163, 163, 179, 179, 183, 183, 189, 189, 195, 195, 216, 216, 218, 218, 226, 226, 228, 228, 234, 234, 241, 241, 244, 244, 251, 251, 254, 254, 261, 261, 279, 279, 297, 297, 308, 308, 316, 316, 324, 324, 337, 337]}}, "density_of_states": {"bin_width_cm-1": 20, "percent_of_modes": [0, 2, 6, 10, 9, 6, 6, 4, 6, 7, 3, 10, 10, 5, 5, 6, 3, 2]}, "mean_frequency_cm-1": 182, "mean_frequency_by_element_cm-1": {"Li": 239, "Sr": 110, "Sb": 122, "S": 206}, "debye_temperature_of_the_mean_frequency_K": 348, "widest_gap_cm-1": 12, "branch_groups": [{"branches": 28, "range_cm-1": [0, 139], "kinetic_energy_percent": {"Sr": 36, "Sb": 33, "S": 29}}, {"branches": 12, "range_cm-1": [146, 200], "kinetic_energy_percent": {"S": 77}}, {"branches": 32, "range_cm-1": [212, 354], "kinetic_energy_percent": {"S": 59, "Li": 32}}], "zero_point_energy_meV_per_atom": 33.8, "vibrational_free_energy_meV_per_atom": {"50 K": 33, "100 K": 29, "200 K": 10, "298 K": -19, "600 K": -152, "1000 K": -386}, "vibrational_entropy_J_per_K_mol_atoms": {"50 K": 4.1, "100 K": 11.5, "200 K": 24.2, "298 K": 33.1, "600 K": 49.8, "1000 K": 62.4}, "isochoric_heat_capacity_J_per_K_mol_atoms": {"50 K": 7.1, "100 K": 14.7, "200 K": 21.2, "298 K": 23.1, "600 K": 24.5, "1000 K": 24.8}, "isochoric_specific_heat_at_298_K_J_per_g_K": 0.444, "mean_on_site_force_constant_N_per_m": {"Li": 24, "Sr": 75, "Sb": 166, "S": 93}, "rms_displacement_along_one_axis_at_298_K_Å": {"Li": 0.171, "Sr": 0.117, "Sb": 0.112, "S": 0.123}, "rms_displacement_along_one_axis_at_0_K_Å": {"Li": 0.105, "Sr": 0.046, "Sb": 0.042, "S": 0.058}, "rms_displacement_by_axis_at_298_K_Å": {"Li": {"a": 0.179, "b": 0.16, "c": 0.172}, "Sr": {"a": 0.111, "b": 0.117, "c": 0.121}, "Sb": {"a": 0.117, "b": 0.109, "c": 0.11}, "S": {"a": 0.13, "b": 0.115, "c": 0.124}}}, "structure": {"cell": {"a": 5.999, "b": 12.4, "c": 7.974, "beta": 90.68}, "sites": [["Li", "4e", 0.2605, 0.2297, 0.1444], ["Sr", "4e", 0.2554, 0.5758, 0.1523], ["Sb", "4e", 0.2311, 0.5929, 0.6505], ["S", "4e", 0.1694, 0.1228, 0.8617], ["S", "4e", 0.2409, 0.0658, 0.3442], ["S", "4e", 0.3194, 0.7292, 0.8663]], "relaxed_in": "r²SCAN", "starting_structure": "a measured one from the Crystallography Open Database"}, "ground_state": {"method": "r²SCAN", "program": "dft", "energy_above_hull_meV_per_atom": 1, "magnetic_order": "none"}, "notes_on_the_results": {"notes": ["The zone's boundary is listed only where a wave doubles the cell. The softest mode there has 39% of its kinetic energy on Sb, 30% on Sr and 29% on S, and moves the atoms mostly along a."]}, "run_times": {"this_property": ["r²SCAN single point, 163 runs: from 9 s (24 atoms, 48 k-points) to 97 s (48 atoms, 24 k-points) on 16 vCPUs, summing to 1.9 h.", "r²SCAN DFPT permittivity and Born charges with their ground state (24 atoms, 36 k-points, further k-points of its own for the field's response): 5.2 min on 4 vCPUs (Intel Xeon 6975P-C).", "phonopy, phonon spectrum and thermal properties from given force constants (24 atoms): 6 s on 4 vCPUs (AMD EPYC).", "phonopy, phonon density of states from given force constants (24 atoms): 3 s on 4 vCPUs (AMD EPYC).", "phonopy, phonon dispersion from given force constants (24 atoms): 2 s on 4 vCPUs (AMD EPYC).", "Together these used 31 vCPU-hours."]}}